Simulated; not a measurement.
{"formula": "IrS2Br", "space_group": "R-3m", "property": "effective masses", "method": {"name": "r²SCAN without spin–orbit coupling or phonons, as the bare bands' conductivity masses, averaged over each edge's carriers at 300 K", "program": "The DFT code and BoltzTraP2 26.3.1"}, "notes": ["A carrier's mass is the harmonic mean over directions.", "The distance to the next band is the least at one k-point, among the states within 0.1 eV of the edge.", "Spin–orbit coupling on its heavy atoms can change the masses markedly.", "Coordinates of k are in the reciprocal axes of the conventional cell."], "caution": "Some of these results are doubtful; see the notes after them.", "values": {"electron_mass_mₑ": 0.58, "electron_masses_by_direction_mₑ": {"in the ab plane": 0.86, "along c": 0.35}, "electron_density_of_states_mass_mₑ": 2.1, "effective_density_of_conduction_states_at_300_K_per_cm3": 7.4e+19, "conduction_bottom_at": "near k = (0.37, 0, 0.8)", "distance_to_the_next_conduction_band_eV": 2.16, "hole_mass_mₑ": 0.86, "hole_masses_by_direction_mₑ": {"in the ab plane": 0.95, "along c": 0.73}, "hole_density_of_states_mass_mₑ": 3.3, "effective_density_of_valence_states_at_300_K_per_cm3": 1.5e+20, "valence_top_at": "near k = (0.16, 0, 0.21)", "distance_to_the_next_valence_band_eV": 0.23}, "structure": {"cell": {"a": 3.65, "c": 21.45}, "sites": [["Ir", "3a", 0, 0, 0], ["S", "6c", 0, 0, 0.3849], ["Br", "3b", 0, 0, 0.5]], "relaxed_in": "r²SCAN", "starting_structure": "a calculated one from the Alexandria database"}, "ground_state": {"method": "r²SCAN", "program": "dft", "energy_above_hull_meV_per_atom": 74, "magnetic_order": "none"}, "notes_on_the_results": {"notes": ["The gap of these bands, 0.86 eV, is well under HSE06's with spin–orbit coupling, 1.62, so their edges may be other states than the real ones, or have other shapes.", "The remaining notes are on the crystal's structure and ground state.", "In our tests on compounds of Rh, Ir, Pd, Pt or Au with oxygen or a halogen, so narrow a gap in r²SCAN was typically 45 to 65% narrower than HSE06's, which may itself be too wide."], "on_the_method": {"known_error": "These bands' gap is far from HSE06's, which our tests don't cover, and a light band's mass can then be off by a factor of two or more."}}, "run_times": {"this_property": ["r²SCAN single point with band energies, 7 runs (4 atoms, 338 k-points): from 5 s (bands at 2 k-points) to 13 s (bands at 320 k-points) on 4 vCPUs (Intel Xeon), summing to 70 s.", "BoltzTraP2, band interpolation and Boltzmann transport (4 atoms, 4 bands, 671 irreducible k-points): 41 s on 4 vCPUs (AMD EPYC).", "Together these used 7.4 vCPU-minutes."]}}